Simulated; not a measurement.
{"formula": "W5Si3", "space_group": "I4/mcm", "property": "barrier to an atom's migration", "of": {"atom": "W", "mechanism": "interstitial", "path": "the easiest"}, "method": {"name": "a search for hops in the learned potential PET-MAD, which gave no path to be calculated in r²SCAN", "program": "UPET 0.3.1 and ASE 3.30", "known_error": "For self-interstitials in our tests, plain r²SCAN was within 0.06 eV of the measured barrier in four pure metals, and 0.8 eV above it in platinum."}, "notes": ["The search ran in the learned potential PET-MAD, in a supercell of 48 atoms that repeats every 9.6 Å, with the crystal's lattice held. The interstitial and its saddles were then relaxed again in a cell of 288 atoms (16.9 Å), whose energies are given.", "Within one search, any second potential only recalculates the energies, with no atom moved, and its figures aren't given here.", "The values leave out spin–orbit coupling."], "values": {"barrier_eV": null}, "structure": {"cell": {"a": 9.618, "c": 4.941}, "sites": [["W", "4b", 0, 0.5, 0.25], ["W", "16k", 0.0755, 0.2236, 0], ["Si", "4a", 0, 0, 0.25], ["Si", "8h", 0.1678, 0.6678, 0]], "relaxed_in": "r²SCAN", "starting_structure": "a calculated one from the Materials Project"}, "ground_state": {"method": "r²SCAN", "program": "dft", "energy_above_hull_meV_per_atom": 20, "magnetic_order": "none"}, "notes_on_the_results": {"notes": ["No barrier is given, since in the learned potential PET-MAD the extra W takes a site of Si and pushes that atom out, which would then move on in its place.", "The interstitial can rest in several forms. The lowest turned up only along one of the paths, and is at (0.33, 0.17, 0.00), with 1 Si at 2.43 Å and 10 W at 2.61 to 2.93 Å (2 atoms of Si have moved up to 2.4 Å). Form A, which is 0.75 eV higher, is at (0.25, 0.25, 0.25), with 2 Si at 2.26 Å and 4 W at 2.48 Å.", "Energies are counted from the interstitial's lowest form. The lowest hops are one in which 2 atoms move together, by 3.40 and 3.40 Å, with its saddle at 2.26 eV; one in which 2 atoms move together, by 3.37 and 2.10 Å, at 2.87 eV; one in which 2 atoms move together, by 4.86 and 2.10 Å, at 3.84 eV (5.41 in the smaller cell). Of 16 candidate hops, 4 were followed to a saddle, and 1 of those proved to be several hops in a row.", "As the potential relaxes them, without DFT, the hops that it followed to a saddle cross the crystal along ⟨110⟩ at 2.26 eV, which fails a check and may be far off. That figure doesn't count as a value. Halfway along, and roughly relaxed by the potential in the smaller cell, one hop whose saddle wasn't reached lies at 1.68 eV. The search broke down there, so that is no result. Its band had its highest image at 37.39 eV when given up, which is no result either. Every barrier, place, length and energy here, but the perfect crystal's, comes from structures that the learned potential relaxed and DFT didn't."]}, "run_times": {"this_property": ["The learned potential PET-MAD, relaxations and nudged elastic bands for an interstitial's hops (49 atoms, at least 4 paths, minima and saddles relaxed again with 289 atoms): 1.7 h on 16 vCPUs (AMD EPYC)."]}}